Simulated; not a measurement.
{"formula": "SrCo(SeO4)2", "space_group": "R-3", "property": "Bader charges", "method": {"name": "r²SCAN+U (U = 2.3 eV on Co), with Bader's analysis of the density", "program": "our DFT code", "known_error": "In our tests on over 100 crystals, our DFT code's and VASP's mean charges of an element differed by 0.01 e in the median, and by about 0.3 e at most, in perchlorates, where our DFT code's match a calculation with all the electrons."}, "notes": ["A Bader charge is not an oxidation state: in a salt it's usually smaller, and in an alloy it also counts how the atoms share the space.", "Our own script averages the atoms' charges, and gives any maximum of the density on a bond between two like atoms of a non-metal or metalloid to those atoms.", "The remaining notes are on the crystal's structure and ground state.", "In our tests on oxides, the gap in r²SCAN with a U missed measured ones by 0.5 eV on average, and was about as often too wide as too narrow.", "r²SCAN+U can choose the wrong magnetic order, or give one to a crystal that really has none."], "caution": "The crystal's structure or ground state is in some doubt; see the notes after the results.", "values": {"mean_charges_e": {"Sr": 1.72, "Co": 1.51, "Se": 2.93, "O": -1.14}, "mean_basin_volumes_Å3": {"Sr": 17.6, "Co": 9.1, "Se": 8.1, "O": 13.9}}, "structure": {"cell": {"a": 4.963, "c": 21.615}, "sites": [["Sr", "3a", 0, 0, 0], ["Co", "3b", 0, 0, 0.5], ["Se", "6c", 0, 0, 0.2451], ["O", "6c", 0, 0, 0.3214], ["O", "18f", -0.0013, 0.3191, 0.224]], "relaxed_in": "r²SCAN+U (U = 2.3 eV on Co)", "starting_structure": "a calculated one from the Alexandria database"}, "ground_state": {"method": "r²SCAN+U", "program": "our DFT code", "energy_above_hull_meV_per_atom": 51, "magnetic_order": "ferromagnetic", "kind_of_order_is_decided_in_this_method": false}, "notes_on_the_results": {"notes": ["The remaining notes are on the crystal's structure and ground state.", "The magnetic order is undecided, since the lowest states are too close to rank with confidence."]}, "run_times": {"this_property": ["Our DFT code, r²SCAN+U single point with Bader charges (12 atoms, 256 k-points, spin-polarised): 17 s on 16 vCPUs (AMD EPYC)."]}}